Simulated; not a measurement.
{"formula": "C11H16BrN", "space_group": "P2_1", "property": "orbital make-up of the electronic states", "method": {"name": "r²SCAN+rVV10, with Löwdin's projections of the states", "program": "our DFT code", "known_error": "In our tests on 61 crystals, our DFT code and VASP agreed within 0.05 eV on a centre and 1 point on a share nine times in ten, but another choice of orbitals often changes a share by 10 to 60% of itself, and typically moves a centre by 0.1 eV, or by 0.3 for an early metal's d and 0.7 for a metal's p."}, "notes": ["Our DFT code projects the states on free atoms' orbitals, made orthogonal by Löwdin's method, and our own script averages over energy, so counts and shares are approximate.", "A shell's centre is the mean energy of the middle 80% of its filled states, over all its element's atoms, and its marks are the means around their 10% and 90% points. Its count includes its share of the bonds, so a formally empty shell has one too.", "Energies are from the valence-band top, and states are counted down to −12 eV. A shell may have gaps between its marks, so its centre is a mean and needn't be a level. Weight in a distant band can pull a mark far out, and the centre too.", "The shares of the highest filled and the lowest empty state are means over any states that are degenerate with them. Those within 0.3 eV can differ, since a flatter band nearby can outweigh that state.", "The rest of the states lies in shells that aren't named, such as most elements' outer s, or in no orbital, as between the atoms.", "These states are calculated without spin–orbit coupling, which would split Br 4p.", "The remaining notes are on the crystal's structure and ground state.", "In a crystal of molecules, the gap in r²SCAN+rVV10 was typically 35 to 45% narrower than by G₀W₀ in our tests."], "caution": "Some of these results are doubtful; see the notes after them.", "values": {"filled_shells": {"C 2p": {"electrons_per_atom": 2.9, "centre_eV": -4.66, "lower_mark_eV": -8.9, "upper_mark_eV": -1.5}, "H 1s": {"electrons_per_atom": 0.7, "centre_eV": -5.49, "lower_mark_eV": -10.4, "upper_mark_eV": -2.8}, "N 2p": {"electrons_per_atom": 3.3, "centre_eV": -6.79, "lower_mark_eV": -10.7, "upper_mark_eV": -2.8}, "Br 4p": {"electrons_per_atom": 5.7, "centre_eV": -0.19, "lower_mark_eV": -0.7, "upper_mark_eV": -0.1}}, "shares_within_0.3_eV_of_the_valence_band_top_percent": {"Br 4p": 91, "C 2p": 6, "N 2p": 1, "H 1s": 1, "the rest": 1}, "shares_within_0.3_eV_of_the_conduction_band_bottom_percent": {"C 2p": 88, "H 1s": 3, "N 2p": 1, "the rest": 8}, "shares_of_the_highest_filled_state_percent": {"Br 4p": 87, "C 2p": 9, "N 2p": 1, "H 1s": 1, "the rest": 1}, "shares_of_the_lowest_empty_state_percent": {"C 2p": 88, "H 1s": 3, "N 2p": 1, "the rest": 8}}, "structure": {"cell": {"a": 5.987, "b": 10.951, "c": 8.397, "beta": 100.79}, "sites": [["C", "2a", 0.0213, 0.0053, 0.2164], ["C", "2a", 0.017, 0.4489, 0.2686], ["C", "2a", 0.1001, 0.9108, 0.3437], ["C", "2a", 0.0973, 0.1794, 0.0578], ["C", "2a", 0.1503, 0.8732, 0.6537], ["C", "2a", 0.1304, 0.6828, 0.0172], ["C", "2a", 0.1127, 0.5, 0.4378], ["C", "2a", 0.1729, 0.0913, 0.1747], ["C", "2a", 0.2068, 0.5089, 0.8602], ["C", "2a", 0.2822, 0.5976, 0.9763], ["C", "2a", 0.3958, 0.8627, 0.7334], ["H", "2a", 0.0707, 0.0187, 0.8122], ["H", "2a", 0.0149, 0.3324, 0.6697], ["H", "2a", 0.0746, 0.7858, 0.6099], ["H", "2a", 0.1447, 0.5975, 0.4519], ["H", "2a", 0.1336, 0.3984, 0.2089], ["H", "2a", 0.1913, 0.75, 0.1098], ["H", "2a", 0.2175, 0.0341, 0.5325], ["H", "2a", 0.2162, 0.2445, 0.0231], ["H", "2a", 0.2728, 0.879, 0.3419], ["H", "2a", 0.2531, 0.4462, 0.504], ["H", "2a", 0.3501, 0.0892, 0.2345], ["H", "2a", 0.3234, 0.4408, 0.8288], ["H", "2a", 0.4062, 0.812, 0.8464], ["H", "2a", 0.4696, 0.9531, 0.7611], ["H", "2a", 0.4585, 0.6005, 0.0373], ["H", "2a", 0.4934, 0.8134, 0.6561], ["N", "2a", 0.1043, 0.9603, 0.5088], ["Br", "2a", 0.3887, 0.2052, 0.623]], "relaxed_in": "r²SCAN+rVV10", "starting_structure": "a measured one from the Crystallography Open Database"}, "ground_state": {"method": "r²SCAN+rVV10", "program": "our DFT code", "energy_above_hull_meV_per_atom": 148, "magnetic_order": "none"}, "notes_on_the_results": {"notes": ["What a shell has below the lowest energy that is counted, as in the 2s bands of N, O and F, is left out, so its count can be short. That limit may run through a band here, so the marks and centres of H 1s and N 2p may depend on it.", "The remaining notes are on the crystal's structure and ground state.", "Its volume ends 7% smaller and its cell's c ends 7% shorter than in the measured structure from which it began. The calculation leaves out thermal and zero-point expansion."]}, "run_times": {"this_property": ["Our DFT code, r²SCAN+rVV10 single point with density of states (58 atoms, 45 k-points, 350-point k-mesh for the density of states): 2.1 min on 16 vCPUs (AMD EPYC)."]}}